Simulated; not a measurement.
{"formula": "Sc2TeSe2", "space_group": "Immm", "property": "point defect", "of": {"defect": "Se on Te's site"}, "method": {"name": "DD-RSH-CAM supercell at one k-point, with the atoms held where r²SCAN+rVV10 left them after a search in PBEsol, and corrected for its size", "program": "VASP 6.6.1, with our DFT code for the band gap and the permittivities, and pydefect 0.10.1 for the correction"}, "notes": ["Charges from +2 to −2 were calculated, in a supercell of 50 atoms whose images lie 11.4 Å apart. There, at one mean-value k-point, away from Γ, VASP relaxed 14 defect structures with PBEsol, and then, with r²SCAN+rVV10, the best at each charge that the defect held. A relaxation stops, often at its first step in the second functional, once it is predicted to gain under 4 meV more in the first or 8 meV in the second, and that gain is counted. One that runs out of steps may have up to 50 meV left. The size correction (after Kumagai and Oba) uses a static permittivity of 17 to 25 by axis.", "An electron that might trap itself beside it wasn't sought. Only the nearest neighbours are listed, so longer bonds may be left out.", "The remaining notes are on the crystal's structure and ground state.", "Without spin–orbit coupling, a narrow gap in r²SCAN+rVV10 of a compound of Sb, Te, Hg or Tl can be too wide as well as too narrow.", "With spin–orbit coupling a gap in r²SCAN+rVV10 is usually too narrow, so it needn't be nearer the real one than the gap without."], "values": {"host_band_gap_eV": 1.52, "stable_charges": [0], "transition_levels": []}, "structure": {"cell": {"a": 3.96, "b": 5.354, "c": 12.522}, "sites": [["Sc", "4i", 0, 0, 0.1687], ["Te", "2b", 0, 0.5, 0.5], ["Se", "4j", 0.5, 0, 0.3142]], "relaxed_in": "r²SCAN+rVV10", "starting_structure": "a calculated one, made by putting other elements into a structure from the Materials Project or the Crystallography Open Database and relaxing it with the learned potential PET-OMat"}, "ground_state": {"method": "r²SCAN+rVV10", "program": "our DFT code", "energy_above_hull_meV_per_atom": 33, "magnetic_order": "none"}, "notes_on_the_results": {"notes": ["VASP then ran DD-RSH-CAM on one of the defect's structures and on the perfect cell, with the atoms held. Those are the states that were stable in r²SCAN or might become so, and the hybrid hasn't tested any other charge. The valence-band top is the perfect cell's highest level, moved by r²SCAN's step from its k-point to the true top, and the gap of 1.5 eV is DD-RSH-CAM's by our DFT code. These values leave out spin–orbit coupling, which narrows the ground state's gap by 0.15 eV. DD-RSH-CAM's share of exact exchange falls from 100% at short range to 10% at long range, which is the inverse of the crystal's electronic permittivity, and is half way between at 0.4 Å.", "The defect is neutral at every Fermi level, with no level found in the gap. No positive state was found to be stable in the gap. No negative state was found to be stable in the gap.", "Counting from the valence-band top, the study from r²SCAN+rVV10's energies, in HSE06's gap of 1.3 eV, has no level in the gap.", "At a charge of 0, it has 4 Sc at 2.76 Å, where Te had 4 Sc at 2.90 Å."], "on_the_method": {"known_error": "This sort of defect wasn't checked systematically, but donors' levels deeper than 0.1 eV were 0.4 eV from measured ones on average, and anion vacancies' 0.2 eV."}}, "run_times": {"this_property": ["Our DFT code, r²SCAN DFPT permittivity and Born charges with their ground state (5 atoms, 200 k-points, further k-points of its own for the field's response): 71 s on 4 vCPUs (Intel Xeon 6975P-C).", "Our DFT code, RPA@r²SCAN dielectric matrix at one q-point with its ground state (5 atoms, 9 k-points, 1,191 empty bands, 150 eV screening cutoff): 15 s on 16 vCPUs (AMD EPYC).", "Our DFT code, DD-RSH-CAM single point (5 atoms, 135 k-points): 46 s on 16 vCPUs (AMD EPYC).", "Our DFT code, DD-RSH-CAM's screened stand-in single point with band energies (5 atoms, 135 k-points, bands at 8 k-points): 1.8 min on 16 vCPUs (AMD EPYC).", "Our DFT code, r²SCAN single point, 2 runs (5 atoms): 7 s (72 k-points) and 12 s (320 k-points) on 4 vCPUs (AMD EPYC).", "Our DFT code, r²SCAN single point with band energies, 2 runs (5 atoms, 72 k-points): 8 s (bands at 28 k-points) and 10 s (bands at 78 k-points) on 4 vCPUs (AMD EPYC).", "Our DFT code, HSE06 single point with band energies (5 atoms, 135 k-points, bands at 6 k-points): 76 s on 16 vCPUs (AMD EPYC).", "Our DFT code, r²SCAN single point with band energies (5 atoms, 144 k-points, bands at 4 k-points): 7 s on 4 vCPUs (AMD EPYC).", "Our DFT code, r²SCAN DFPT Γ-point phonons, permittivity and Born charges with their ground state (5 atoms, 135 k-points, further k-points of its own for the field's response): 27 s on 16 vCPUs (AMD EPYC).", "pydefect, finite-size charge corrections, 14 runs: 2 to 5 s each on 4 vCPUs (AMD EPYC), summing to 42 s.", "Its runs, timed or not, include those on the perfect crystal, and the semilocal search for the defect's structures."]}}